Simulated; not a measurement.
{"formula": "BaMgSi2", "space_group": "Pnma", "property": "relaxed structure and formation energy", "method": {"name": "r²SCAN", "program": "dft", "known_error": "On alloys and other crystals with few anions or none in our tests, it missed measured formation enthalpies by 0.05 eV per atom and volumes by 1.5% on average. Its competing phases and elements may have used any of our builds. Put on one zero, their energies agreed within 0.13 meV per atom in nine of ten, but about one magnetic run in fifty ended in another state."}, "notes": ["A learned potential took the relaxation's first steps, and DFT finished it. No distortion of lower symmetry was looked for, except any that an order of spins or orbitals brings, so the crystal may be unstable against one.", "The hull is built from a list of measured and predicted phases of these elements, in the same method. Most of those were relaxed by a learned potential and then loosely by DFT, which in a few left the potential's cell as it was.", "The states at the Fermi level are averaged over about 0.1 eV.", "A label such as Ba1 counts that element's sites, in the structure's order.", "The formation energy is relative to bcc Ba, hcp Mg and diamond Si.", "Our list of phases has no other structure of this formula, so none was compared."], "values": {"formation_energy_eV_per_atom": -0.417, "energy_above_hull_meV_per_atom": 8, "cohesive_energy_eV_per_atom": 3.69, "band_gap_eV": 0.0, "states_at_fermi_level_per_eV_per_atom": 0.18, "unenhanced_sommerfeld_coefficient_mJ_per_K2_per_mol_of_atoms": 0.43, "density_g_per_cm3": 3.67, "volume_Å3_per_atom": 24.67, "magnetic_order": "none", "dimensions_of_bonding": 3, "is_polar": false, "nearest_neighbours_Å": {"Si–Si": 2.36, "Mg–Si": 2.76, "Ba–Si": 3.25}, "neighbours": {"Ba1": "9 Si at 3.25 to 3.61 Å and 5 Mg at 3.68 to 3.83 Å", "Ba2": "10 Si at 3.40 to 3.51 Å and 4 Mg (1 at 3.45, 2 at 3.72 and 1 at 3.73 Å)", "Mg1": "4 Si (2 at 2.76, 1 at 2.80 and 1 at 2.85 Å), 4 Mg (2 at 3.22 and 2 at 3.30 Å) and 4 Ba (1 at 3.68, 2 at 3.69 and 1 at 3.73 Å)", "Mg2": "5 Si (1 at 2.79, 2 at 2.81 and 2 at 2.86 Å), 2 Mg at 3.30 Å and 5 Ba at 3.45 to 3.83 Å", "Si1": "3 Si (1 at 2.36 and 2 at 2.54 Å) and 6 Ba (1 at 3.25, 3 at 3.40 and 2 at 3.61 Å)", "Si2": "2 Si at 2.36 and 2.46 Å (123° apart), 3 Mg (1 at 2.80 and 2 at 2.81 Å) and 4 Ba at 3.45 Å", "Si3": "2 Si at 2.46 and 2.48 Å (124° apart), 2 Mg at 2.86 Å and 5 Ba (2 at 3.38, 2 at 3.45 and 1 at 3.51 Å)", "Si4": "1 Si at 2.48 Å, 4 Mg (2 at 2.76, 1 at 2.79 and 1 at 2.85 Å) and 4 Ba (2 at 3.46 and 2 at 3.54 Å)"}, "lowest_mixture_of_other_formulas": [{"formula": "Ba2Mg3Si4", "space_group": "C2/m", "share_of_atoms": 0.75, "formation_energy_eV_per_atom": -0.415, "structure_is_from": "the Materials Project"}, {"formula": "BaSi2", "space_group": "Pnma", "share_of_atoms": 0.25, "formation_energy_eV_per_atom": -0.456, "structure_is_from": "the Materials Project"}], "energy_above_that_mixture_meV_per_atom": 8}, "structure": {"cell": {"a": 14.944, "b": 4.548, "c": 11.614}, "sites": [["Ba", "4c", 0.0619, 0.25, 0.244], ["Ba", "4c", 0.3033, 0.25, 0.4869], ["Mg", "4c", 0.0602, 0.25, 0.5607], ["Mg", "4c", 0.3149, 0.25, 0.1903], ["Si", "4c", 0.0282, 0.25, 0.9678], ["Si", "4c", 0.1093, 0.25, 0.7936], ["Si", "4c", 0.2738, 0.25, 0.7871], ["Si", "4c", 0.3701, 0.25, 0.9608]], "relaxed_in": "r²SCAN", "before_relaxation": {"source": "a calculated one from the Alexandria database", "space_group": "Pnma", "cell": {"a": 14.965, "b": 4.559, "c": 11.654}, "sites": [["Ba", "4c", 0.0608, 0.25, 0.2443], ["Ba", "4c", 0.3029, 0.25, 0.4856], ["Mg", "4c", 0.0603, 0.25, 0.5605], ["Mg", "4c", 0.3136, 0.25, 0.1883], ["Si", "4c", 0.0284, 0.25, 0.9684], ["Si", "4c", 0.1094, 0.25, 0.7932], ["Si", "4c", 0.2743, 0.25, 0.786], ["Si", "4c", 0.3697, 0.25, 0.9599]]}}, "notes_on_the_results": {"notes": ["No moments survive from a start with parallel spins."]}, "run_times": {"relaxation_and_ground_state": ["The learned potential PET-MAD, first guess at the structure, which DFT may not use (32 atoms): 15 s on 4 vCPUs (AMD EPYC).", "r²SCAN single point (32 atoms, 12 k-points, spin-polarised): 44 s on 4 vCPUs (AMD EPYC).", "r²SCAN single point, 3 runs (32 atoms): from 14 s (48 k-points, light settings) to 26 s (48 k-points, spin-polarised, light settings) on 16 vCPUs (AMD EPYC), summing to 66 s.", "r²SCAN relaxation (32 atoms, 60 k-points, 7 steps): 39 s on 16 vCPUs (AMD EPYC).", "r²SCAN single point with band energies (32 atoms, 72 k-points, bands at 87 k-points): 44 s on 16 vCPUs (AMD EPYC).", "Together these used 44 vCPU-minutes."]}}